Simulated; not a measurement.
{"molecule": "RuH", "what": "The cross section and rate for the ionisation of ruthenium monohydride by electrons, with its polarisability, in the gas", "formula": "HRu", "about": "Each species is calculated as one molecule in vacuum, in its lowest form found. Molecules are chosen to fill series, and some have never been made.", "series": ["The ions of MH, in the gas", "The ions of RuX, in the gas", "The ions of RuOₙH, in the gas", "The ions of RuHₙ, in the gas", "The ions of RuHFₙ, in the gas", "The ions of RuHClₙ, in the gas", "The ions of RuH(CO)ₙ, in the gas", "The ions of RuH(PF3)ₙ, in the gas"], "method": {"structure": "The lowest form found of the neutral, a quartet, from starts that the learned potential OrbMol-v2 proposed. It was relaxed in ωB97X-D3(BJ), in PySCF.", "cross_section": "The binary-encounter-Bethe (BEB) model of Kim and Rudd (Phys. Rev. A 50, 3954), a formula with no fitted constant, on the binding and kinetic energies of Hartree–Fock orbitals from PySCF 2.15.1. Those are in def2-TZVP. The level with the largest share (100%) of the orbital that ωB97X-D3(BJ)'s ion lacks is moved to ωB97M-V's vertical ionisation energy, as is any that lies above that, and the others keep Hartree–Fock's energies, which are often too deep. The rates depend strongly on those levels, so they're rougher than the peak. It's the total over all the ions that a collision gives, but leaves out excitation followed by autoionisation. Orbitals of like energies are listed together. Atoms beyond Ne have that basis uncontracted, and SBKJC core potentials, after Huo and Kim (Chem. Phys. Lett. 319, 576). Ionisation from those cores is left out.", "on_G₀W₀'s_levels": "The same sum, on ωB97X-D3(BJ)'s orbitals in that basis, with their binding energies from PySCF's G₀W₀ (density-fitted, by analytic continuation), and with no level moved. Each estimates a band of the photoelectron spectrum, without spin–orbit coupling, though beyond about 20 eV a real band often breaks up into satellites. Levels that DFT puts deeper than 40 eV only keep DFT's energies, and are marked so. A level's make-up is Löwdin's, in the free atoms' orbitals. Each spin has levels of its own, which only roughly stand for the ion's multiplets.", "dipole_and_polarisability": "ωB97M-V without its VV10 term, in PySCF, with all electrons in x2c-TZVPPall and diffuse functions. The polarisability is the electronic part alone, from the dipole in small static fields."}, "checks_against_measurements": ["On 1 measured peak cross section of a transition metal's compound, BEB on Hartree–Fock's levels is off by 0.30 Å² (2.0%), but that is too few to judge. BEB on G₀W₀'s levels is off by 9.7%.", "The rates, and the cross sections away from the peak, aren't checked.", "On 23 measured first photoelectron bands of transition metals' compounds (mostly closed shells), G₀W₀ is off by a mean of 0.25 eV (2.6%) and at most 0.7 eV, which passes the limit of 5% that was set beforehand. Their deeper levels aren't checked.", "On 16 measured polarisabilities (of hydrides, halides, three metallocenes and OsO4), ωB97M-V is off by a mean of 0.31 Å³ (3.6%), which passes the limit of 6% that was set beforehand, as do its trends. It had no case like this one, so this counts as unchecked."], "doubts": ["Some of these results are doubtful; see the notes after them."], "vertical_ionisation_energy_eV": {"ωB97M-V": 8.24, "PBE0-D3(BJ)": 8.27, "r²SCAN-D4": 8.33, "B2GP-PLYP-D3(BJ)": 8.2, "CCSD(T)": 8.16}, "Hartree–Fock_orbitals_[binding_eV,kinetic_eV,electrons]": [[7.4, 18.3, 1, "moved to the ionisation energy"], [9.3, 65.5, 2, "moved to the ionisation energy"], [10.9, 21.1, 1], [11.1, 67.1, 2], [12.1, 68.4, 2], [12.6, 53.9, 1], [55.7, 60.2, 3], [61.4, 59.5, 3], [83.5, 37.2, 1], [88.1, 36.8, 1]], "BEB_cross_section_Å²": {"10 eV": 0.485, "12 eV": 1.15, "15 eV": 2.4, "20 eV": 4.01, "30 eV": 5.76, "50 eV": 6.84, "70 eV": 6.94, "100 eV": 6.64, "200 eV": 5.27, "500 eV": 3.13, "1000 eV": 1.91}, "its_peak": {"eV": 65, "Å²": 6.95}, "BEB_rate_coefficient_for_Maxwellian_electrons_m³_per_s": {"kT = 2 eV": {"value": 5.9e-16, "with_the_methods'_highest_and_lowest_ionisation_energies": [5.5e-16, 6.1e-16]}, "kT = 3 eV": {"value": 3.4e-15, "with_the_methods'_highest_and_lowest_ionisation_energies": [3.3e-15, 3.5e-15]}, "kT = 5 eV": {"value": 1.6e-14, "with_the_methods'_highest_and_lowest_ionisation_energies": [1.6e-14, 1.7e-14]}, "kT = 10 eV": {"value": 6.5e-14, "with_the_methods'_highest_and_lowest_ionisation_energies": [6.4e-14, 6.5e-14]}}, "on_G₀W₀'s_levels": {"G₀W₀_levels_[binding_eV,kinetic_eV,electrons,make-up]": [[7.6, 27.4, 1, "45% Ru 5s, 28% Ru 4d"], [7.9, 64.1, 2, "100% Ru 4d"], [9.3, 65.7, 2, "100% Ru 4d"], [10.0, 67.1, 2, "100% Ru 4d"], [10.3, 27.8, 1, "59% H 1s, 31% Ru 4d"], [11.3, 43.3, 1, "60% Ru 4d, 37% H 1s"], [50.5, 60.4, 3, "100% Ru 4p", "DFT's"], [52.9, 60.1, 3, "100% Ru 4p", "DFT's"], [74.1, 37.4, 1, "99% Ru 4s", "DFT's"], [76.2, 37.3, 1, "99% Ru 4s", "DFT's"]], "BEB_cross_section_Å²": {"8 eV": 0.0657, "10 eV": 0.711, "12 eV": 1.75, "15 eV": 3.21, "20 eV": 4.97, "30 eV": 6.86, "50 eV": 8.0, "70 eV": 8.1, "100 eV": 7.73, "200 eV": 6.09, "500 eV": 3.59, "1000 eV": 2.18}, "its_peak": {"eV": 64, "Å²": 8.12}, "BEB_rate_coefficient_for_Maxwellian_electrons_m³_per_s": {"kT = 2 eV": 8.7e-16, "kT = 3 eV": 4.7e-15, "kT = 5 eV": 2.1e-14, "kT = 10 eV": 7.9e-14}, "agreement": "Its first level, at 7.61 eV, is 8% below ωB97M-V's vertical ionisation energy. Its peak is 17% above that on Hartree–Fock's levels, and its rate at kT = 3 eV is 39% above theirs."}, "in_ωB97M-V": {"dipole_moment_D": 2.75, "mean_polarisability_Å³": 7.02}, "atoms_in_ωB97X-D3(BJ)_Å": "Ru 0.000 0.000 0.000; H -0.815 -1.344 -0.328", "notes_on_the_results": {"doubts": ["The lowest state of RuH⁺ at the neutral's structure differs from the neutral's by more than one electron's orbital, so a spectrum's first strong band may be another's."]}, "run_times": ["ωB97X-D3(BJ) relaxations of a neutral species, with its vibrations, and its single points in four functionals and with spin–orbit coupling, and its ions at that structure, its Hartree–Fock orbitals and its dipole in small fields, in PySCF (2 atoms): 177 s on 4 vCPUs (AMD EPYC).", "ωB97X-D3(BJ) single points of a neutral and its cation, with the neutral's Hartree–Fock orbitals and G0W0 levels, in PySCF (2 atoms): 18 s on 4 vCPUs (Intel Xeon)."]}